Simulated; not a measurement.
{"material": "amorphous SiO₂/largely crystalline HfO₂ with an oxide layer of 50% Nd and 50% P", "family": "dipole layers between amorphous silica and largely crystalline hafnia", "design": {"dopant": "Nd", "codopant": "P", "share": 50}, "added_cations_1e14_per_cm2": {"Nd": 3.63, "P": 3.63}, "method": "Learned potentials made this structure. NEP89 quenched the two films, and PET-MAD relaxed them, and then, with every mass set to 25 u, melted the middle of the stack at 5000 K, held it at 3200 K for 4.5 ps, cooled it to 1400 K in 9 ps and then to 100 K, and relaxed it. r²SCAN in our DFT code at 500 eV (PAW, Γ point, dipole correction) then relaxed it for up to 12 steps, towards 0.12 eV/Å. Atoms tagged 0 stayed where the potentials put them, and those tagged 2 moved as one body. The undoped stacks' and crystalline oxides' values were calculated beforehand in our DFT code, with the same PAW files. A threshold shift is the vacuum step of a blank, which is the same stack with a layer of HfO₂, less this stack's. The learned potential is poor for open 4f shells, so it melted La in place of Nd, and only the DFT relaxation tells the two apart. There Nd is trivalent, with its 4f electrons held in the core, so their levels are left out of the gap. In trials with P alone, no chain of bonds joined the silica to the hafnia in 3 of 16 cells. The shift of such a cell is that of two separate faces with the oxide between them, and not of a bonded gate stack.", "check_against_measurements": "This method missed its check: for six elements, differences between mean shifts were 0.32 V off, where 0.25 was allowed and predicting no change gives 0.44. That supports a large change's direction, and not its size. The other quantities are unchecked. No measured shift was compared for Nd. No measured shift was compared for P.", "limits": "There is no silicon channel, gate metal or fixed charge, and the layer was put at the interface by hand. The potentials have no explicit long-range electrostatics. PET-MAD's energies favour large dipoles more than r²SCAN's do, so it probably exaggerates differences between layers. The slab's free faces can set its gap. The melt's height is fixed by an assumed volume for each oxide, which the added thickness mostly repeats.", "note": "This is one small glass. Its step scatters from glass to glass by 0.6 to 1.2 V, depending on the layer, so only the mean of many is a prediction. A state's shares are as our DFT code divides it among the atoms, and another division would give other shares.", "caution": "Some of these results are doubtful; see the notes after them.", "zero_of_the_shifts": "The blank only adds HfO₂ to HfO₂, which should shift nothing, yet its vacuum step lies 0.26 ± 0.05 V from that of the stack with no layer, for an unknown cause. So the zero of these shifts is unsure by about that much, and those from the blank were mostly more negative than the measured ones.", "threshold_shift_of_all_cells_V": {"mean": -0.519, "standard_error": 0.081, "cells": 128, "mean_from_the_stack_with_no_layer": -0.254}, "r2SCAN": {"vacuum_step_hafnia_less_silica_eV": -1.085, "slab_gap_eV": 4.128, "highest_filled_state_shares": {"O": 0.94, "Si": 0.0, "Hf": 0.05, "P": 0.0, "Nd": 0.01}, "lowest_empty_state_shares": {"O": 0.39, "Si": 0.0, "Hf": 0.6, "P": 0.0, "Nd": 0.0}, "threshold_shift_V": -0.918, "largest_force_left_eV_per_angstrom": 0.107, "dopants": {"Nd": {"effective_coordination_number": 5.33, "oxygen_bond_angstrom": 2.393, "share_of_its_oxygens_on_Si": 0.29, "share_of_its_oxygens_on_Hf": 0.48}, "P": {"effective_coordination_number": 3.92, "oxygen_bond_angstrom": 1.54, "share_of_its_oxygens_on_Si": 0.25, "share_of_its_oxygens_on_Hf": 0.31}}, "Si_O_Si_bridges": 43, "oxygens_on_one_Si": 10, "O_O_bonds": 0}, "structure_from_the_learned_potentials": {"cell_angstrom": [10.5, 10.5, 31.0], "elements": "O O Si O Si Si Si O O O O Si O O O O O O O Si O Si O Si O Si Si O O Si O Si O O O O O Si O O Si O Si Si O O Si O O O O Si Si O O O Si O Si O O O O O O O O Si O Si Si O Hf O O Hf O Hf O O Hf O Hf O O O O O Hf Hf O O Hf O O O O Hf O O Hf O O O O O O O Hf Hf O O O O Hf O Hf O Hf Hf O O Hf Hf Hf O O Hf O O Hf O Hf O O O O Hf O Hf O O O O O O O P P O O O O O P P Nd O Nd O O Nd Nd O O O O O", "tags": "011100011011011010010101011011011011110001000101111110110001100010011101221111111222212112211211212112111122122121222221122211212222211122112121111111111111111111111111", "positions_angstrom": [[1.367, 3.552, 9.433], [1.138, 4.794, 11.951], [6.971, 4.764, 9.896], [4.467, 4.313, 12.318], [2.68, 0.043, 7.638], [1.785, 3.06, 7.937], [7.221, 2.867, 6.322], [4.955, 8.132, 17.928], [8.868, 8.974, 11.266], [1.906, 1.447, 7.87], [4.636, 9.582, 13.342], [4.191, 8.181, 12.692], [5.672, 4.278, 9.025], [8.738, 10.248, 18.132], [5.177, 6.911, 12.949], [3.459, 10.0, 8.984], [3.275, 2.832, 14.04], [0.466, 3.497, 7.012], [2.461, 7.602, 8.964], [0.29, 10.463, 13.923], [6.526, 1.433, 5.92], [1.282, 7.726, 13.507], [8.234, 2.994, 7.674], [7.78, 10.115, 10.874], [9.153, 5.465, 6.944], [5.641, 5.441, 12.48], [8.696, 2.524, 11.417], [6.089, 9.77, 7.154], [8.484, 1.053, 10.853], [5.649, 0.342, 13.084], [8.081, 5.749, 9.262], [10.479, 9.127, 11.277], [10.294, 2.745, 11.325], [5.876, 3.805, 6.535], [0.967, 9.487, 18.317], [0.624, 7.823, 12.02], [6.319, 5.672, 11.053], [1.216, 3.432, 11.026], [10.291, 7.312, 8.257], [7.688, 7.738, 7.732], [4.943, 3.433, 7.845], [9.473, 0.383, 14.669], [8.811, 6.591, 8.065], [9.366, 3.856, 6.792], [3.839, 0.305, 6.49], [3.838, 8.366, 11.118], [5.399, 0.698, 6.887], [2.536, 2.636, 11.545], [9.36, 4.973, 13.429], [6.721, 4.834, 13.515], [2.869, 7.731, 13.477], [0.466, 4.92, 13.427], [8.083, 4.07, 13.844], [5.242, 8.067, 8.944], [7.787, 3.54, 10.562], [1.472, 1.12, 14.226], [3.756, 8.474, 9.516], [8.5, 3.417, 5.402], [6.584, 8.789, 8.322], [4.837, 1.59, 12.338], [0.932, 6.276, 14.165], [1.533, 9.385, 7.341], [3.312, 3.668, 7.635], [7.314, 9.8, 9.371], [8.244, 2.702, 12.983], [0.505, 9.265, 9.734], [5.182, 1.82, 8.077], [9.876, 9.072, 18.233], [9.818, 2.575, 17.331], [3.841, 2.83, 12.487], [1.046, 8.33, 8.52], [0.326, 10.377, 12.278], [8.395, 9.54, 24.064], [4.897, 0.476, 25.591], [8.141, 3.736, 15.461], [1.623, 0.169, 20.037], [10.167, 0.68, 20.307], [4.949, 5.19, 20.06], [8.374, 9.172, 21.959], [4.866, 9.232, 21.895], [10.173, 2.331, 21.572], [10.142, 5.408, 23.782], [1.39, 4.289, 24.068], [3.145, 0.152, 23.779], [3.143, 5.4, 23.773], [3.696, 9.423, 16.319], [10.145, 0.158, 23.771], [6.571, 3.887, 20.01], [1.436, 5.165, 20.258], [6.644, 6.876, 25.164], [1.392, 0.474, 25.592], [3.205, 9.203, 19.805], [5.018, 10.474, 20.222], [1.39, 2.917, 25.542], [3.195, 3.914, 20.052], [6.756, 6.401, 19.742], [4.889, 2.918, 25.546], [8.332, 5.066, 20.154], [3.142, 2.874, 23.586], [6.646, 9.091, 19.95], [6.659, 2.552, 21.514], [8.392, 5.728, 25.598], [4.962, 1.404, 21.777], [4.55, 4.933, 18.152], [1.394, 6.68, 21.741], [1.296, 3.957, 21.884], [10.143, 8.131, 23.585], [6.643, 8.129, 23.581], [6.62, 7.77, 21.457], [10.144, 6.878, 25.17], [4.894, 5.727, 25.587], [4.825, 6.739, 21.448], [10.145, 2.882, 23.584], [8.467, 3.934, 21.857], [3.144, 6.873, 25.16], [3.144, 8.126, 23.577], [10.145, 1.625, 25.166], [6.645, 0.157, 23.774], [6.645, 1.623, 25.169], [3.271, 2.569, 21.545], [1.326, 1.943, 18.764], [8.395, 0.475, 25.592], [1.394, 9.54, 24.063], [3.144, 1.623, 25.17], [10.074, 7.65, 21.497], [4.908, 3.993, 21.941], [8.393, 8.17, 25.537], [3.064, 7.891, 21.408], [4.893, 8.168, 25.535], [8.396, 2.916, 25.539], [4.893, 4.285, 24.067], [6.645, 5.404, 23.776], [8.394, 4.292, 24.069], [3.42, 1.259, 19.858], [8.357, 1.403, 21.817], [8.32, 6.59, 21.678], [1.396, 8.168, 25.536], [4.895, 9.539, 24.063], [1.357, 9.236, 21.697], [8.302, 10.417, 20.299], [1.396, 5.727, 25.593], [1.564, 1.448, 21.695], [6.639, 2.878, 23.588], [10.133, 6.06, 20.003], [6.692, 1.152, 19.95], [0.893, 3.574, 14.3], [6.43, 3.061, 17.049], [7.254, 4.304, 16.727], [1.933, 2.494, 14.739], [6.582, 5.554, 16.189], [0.8, 8.979, 14.424], [2.855, 6.55, 19.702], [2.2, 2.536, 16.195], [6.37, 9.371, 16.36], [5.018, 9.468, 17.083], [0.274, 3.009, 18.379], [7.847, 1.019, 16.128], [5.04, 0.214, 18.008], [7.271, 7.334, 17.542], [1.096, 4.335, 18.25], [6.36, 0.882, 14.387], [3.843, 2.853, 17.882], [2.608, 7.836, 17.729], [9.557, 7.864, 17.252], [8.153, 4.81, 17.893], [9.558, 8.635, 19.806], [9.965, 3.378, 19.764], [6.589, 10.168, 11.929]]}, "structure_after_r2SCAN": {"cell_angstrom": [10.5, 10.5, 31.0], "elements": "O O Si O Si Si Si O O O O Si O O O O O O O Si O Si O Si O Si Si O O Si O Si O O O O O Si O O Si O Si Si O O Si O O O O Si Si O O O Si O Si O O O O O O O O Si O Si Si O Hf O O Hf O Hf O O Hf O Hf O O O O O Hf Hf O O Hf O O O O Hf O O Hf O O O O O O O Hf Hf O O O O Hf O Hf O Hf Hf O O Hf Hf Hf O O Hf O O Hf O Hf O O O O Hf O Hf O O O O O O O P P O O O O O P P Nd O Nd O O Nd Nd O O O O O", "tags": "011100011011011010010101011011011011110001000101111110110001100010011101221111111222212112211211212112111122122121222221122211212222211122112121111111111111111111111111", "positions_angstrom": [[1.367, 3.552, 9.433], [1.076, 4.744, 11.98], [6.968, 4.763, 9.895], [4.441, 4.243, 12.301], [2.68, 0.043, 7.638], [1.785, 3.06, 7.937], [7.221, 2.867, 6.322], [4.643, 7.769, 17.768], [8.838, 8.933, 11.249], [1.906, 1.447, 7.87], [4.575, 9.517, 13.311], [4.145, 8.111, 12.679], [5.672, 4.278, 9.025], [8.417, 9.836, 18.002], [5.129, 6.844, 12.953], [3.459, 10.0, 8.984], [3.24, 2.726, 14.03], [0.466, 3.497, 7.012], [2.461, 7.602, 8.964], [0.205, 10.406, 13.883], [6.526, 1.433, 5.92], [1.22, 7.678, 13.468], [8.234, 2.994, 7.674], [7.761, 10.088, 10.878], [9.153, 5.465, 6.944], [5.606, 5.384, 12.466], [8.669, 2.479, 11.362], [6.089, 9.77, 7.154], [8.479, 1.014, 10.789], [5.58, 0.281, 13.058], [8.081, 5.749, 9.262], [10.446, 9.093, 11.257], [10.265, 2.708, 11.293], [5.876, 3.805, 6.535], [0.573, 8.943, 18.158], [0.569, 7.772, 11.98], [6.291, 5.653, 11.046], [1.183, 3.405, 11.025], [10.291, 7.312, 8.257], [7.688, 7.738, 7.732], [4.943, 3.433, 7.845], [9.351, 0.266, 14.582], [8.811, 6.591, 8.065], [9.366, 3.856, 6.792], [3.839, 0.305, 6.49], [3.831, 8.327, 11.103], [5.399, 0.698, 6.887], [2.492, 2.597, 11.539], [9.31, 4.821, 13.513], [6.705, 4.774, 13.466], [2.803, 7.638, 13.407], [0.41, 4.854, 13.463], [8.002, 3.916, 13.82], [5.242, 8.067, 8.944], [7.784, 3.524, 10.52], [1.368, 1.081, 14.173], [3.756, 8.474, 9.516], [8.5, 3.417, 5.402], [6.584, 8.789, 8.322], [4.785, 1.521, 12.283], [0.844, 6.245, 14.154], [1.533, 9.385, 7.341], [3.312, 3.668, 7.635], [7.314, 9.8, 9.371], [8.168, 2.596, 12.905], [0.505, 9.265, 9.734], [5.182, 1.82, 8.077], [9.469, 8.575, 18.057], [9.456, 2.106, 17.134], [3.804, 2.766, 12.474], [1.046, 8.33, 8.52], [0.295, 10.342, 12.241], [8.006, 8.962, 23.895], [4.508, -0.103, 25.422], [7.925, 3.466, 15.392], [1.244, -0.318, 19.859], [9.798, 0.121, 20.195], [4.604, 4.697, 19.918], [7.994, 8.627, 21.788], [4.474, 8.708, 21.725], [9.786, 1.79, 21.406], [9.753, 4.83, 23.614], [1.001, 3.711, 23.899], [2.756, -0.426, 23.611], [2.754, 4.821, 23.604], [3.42, 9.032, 16.13], [9.756, -0.421, 23.603], [6.204, 3.38, 19.857], [1.107, 4.67, 20.08], [6.256, 6.297, 24.996], [1.004, -0.104, 25.424], [2.838, 8.728, 19.624], [4.64, 9.969, 20.069], [1.001, 2.338, 25.373], [2.852, 3.418, 19.854], [6.39, 5.925, 19.6], [4.5, 2.339, 25.377], [7.966, 4.564, 20.019], [2.753, 2.295, 23.417], [6.267, 8.594, 19.786], [6.284, 2.028, 21.351], [8.003, 5.15, 25.43], [4.574, 0.874, 21.612], [4.295, 4.457, 18.022], [1.048, 6.145, 21.585], [0.92, 3.415, 21.682], [9.754, 7.553, 23.416], [6.254, 7.551, 23.413], [6.254, 7.257, 21.29], [9.755, 6.3, 25.002], [4.505, 5.148, 25.418], [4.438, 6.233, 21.29], [9.756, 2.303, 23.416], [8.086, 3.389, 21.707], [2.756, 6.294, 24.992], [2.755, 7.547, 23.408], [9.756, 1.046, 24.997], [6.256, -0.422, 23.606], [6.256, 1.044, 25.001], [2.89, 2.06, 21.356], [0.891, 1.43, 18.62], [8.006, -0.104, 25.423], [1.005, 8.961, 23.895], [2.755, 1.044, 25.001], [9.707, 7.118, 21.319], [4.527, 3.454, 21.778], [8.004, 7.591, 25.369], [2.684, 7.378, 21.233], [4.504, 7.589, 25.366], [8.007, 2.338, 25.371], [4.504, 3.706, 23.898], [6.256, 4.826, 23.607], [8.005, 3.713, 23.901], [3.061, 0.784, 19.664], [7.97, 0.862, 21.665], [7.945, 6.061, 21.535], [1.007, 7.59, 25.368], [4.506, 8.96, 23.895], [0.964, 8.69, 21.5], [7.92, 9.906, 20.144], [1.007, 5.149, 25.425], [1.203, 0.914, 21.521], [6.25, 2.299, 23.42], [9.774, 5.528, 19.883], [6.313, 0.657, 19.789], [0.907, 3.551, 14.357], [6.221, 2.616, 16.917], [6.961, 3.92, 16.618], [1.894, 2.406, 14.725], [6.195, 5.121, 16.101], [0.744, 8.931, 14.379], [2.477, 6.089, 19.5], [2.15, 2.357, 16.184], [6.104, 8.998, 16.227], [4.734, 9.093, 16.9], [-0.139, 2.508, 18.247], [7.719, 0.685, 16.083], [4.71, -0.173, 17.843], [6.845, 6.883, 17.445], [0.629, 3.848, 18.153], [6.223, 0.813, 14.389], [3.766, 2.311, 17.801], [2.342, 7.485, 17.616], [9.045, 7.455, 17.018], [7.82, 4.448, 17.794], [9.121, 8.086, 19.608], [9.473, 2.798, 19.59], [6.576, 10.141, 11.934]]}, "notes_on_the_results": {"known_limit": "Where our DFT code holds a lanthanide's 4f shell in the core, it uses pslibrary's PAW files with an added f projector. That projector was set by agreement with VASP, so a repeat in VASP isn't wholly independent. "}, "run_times": ["melt and quench of 2 cells with the learned potential PET-MAD, 64 runs (168 atoms): 2,090 to 5,038 s each on 4 vCPUs (AMD EPYC, Intel Xeon).", "r²SCAN relaxation in our DFT code, 128 runs (168 atoms): 156 to 801 s each on 16 vCPUs (AMD EPYC, Intel Xeon).", "HSE06 single point in our DFT code, 4 runs (168 atoms): 459 to 855 s each on 16 vCPUs (AMD EPYC, Intel Xeon)."]}